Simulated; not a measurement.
{"formula": "Y2CuO4", "space_group": "I4/mmm", "property": "magnetic ground state among collinear orders", "method": {"name": "r²SCAN+U (U = 3 eV on Cu)", "program": "dft", "known_error": "It can choose the wrong order, or give one to a crystal that really has none, and on three antiferromagnets of divalent Cu in our tests, r²SCAN with a U made the strongest coupling 1.3 to 1.9 times the measured one. Its competing phases and elements may have used one too. Put on one zero, their energies agreed within 0.13 meV per atom in nine of ten, but about one magnetic run in fifty ended in another state."}, "notes": ["The moments are spins alone, and a site's is that within a sphere whose radius is about 0.4 of its atom's shortest bond.", "In our tests on ten oxides and oxychlorides of divalent Cu, the gap in r²SCAN with a U missed measured ones by 0.4 eV on average, and was from 1.0 too narrow to 0.4 too wide."], "caution": "Some of these results are doubtful; see the notes after them.", "structure": {"cell": {"a": 3.854, "c": 11.607}, "sites": [["Y", "4e", 0, 0, 0.3488], ["Cu", "2a", 0, 0, 0], ["O", "4c", 0, 0.5, 0], ["O", "4d", 0, 0.5, 0.25]], "relaxed_in": "r²SCAN+U (U = 3 eV on Cu)", "starting_structure": "a calculated one from the Open Quantum Materials Database"}, "values": {"magnetic_order": "antiferromagnetic", "kind_of_order_is_decided_in_this_method": true, "net_moment_μB_per_formula_unit": 0.0, "site_moments_μB": {"Cu": [0.57, -0.57]}, "list_of_orders": [{"order": "the ground state's order (spins opposed in all of the Cu–Cu pairs at 3.85 Å and half at 6.41 Å)", "energy_meV_per_magnetic_atom": -178}, {"order": "spins opposed in half of the Cu–Cu pairs at 3.85 Å and half at 6.41 Å", "energy_meV_per_magnetic_atom": -70}, {"order": "no moments", "energy_meV_per_magnetic_atom": -12.8}, {"order": "parallel spins (0.4 μB on Cu)", "energy_meV_per_magnetic_atom": 0}]}, "ground_state": {"method": "r²SCAN+U", "program": "dft", "energy_above_hull_meV_per_atom": 37}, "notes_on_the_results": {"notes": ["By their coarse meshes of k-points, the list's energies can be several meV off.", "Another structure of this formula, one from the Materials Project in space group Cmce, lies 14 meV per atom below the crystal.", "Spins are opposed in all of the Cu–Cu pairs at 3.85 Å and in none at 5.45 Å. The spins form alternating (110) layers, 2.7 Å apart. The pairs that O bridges at over 140° are Cu–O–Cu at 3.85 Å (180°), all opposed.", "This is the lowest state found from five collinear starts. The list's distances and energies, per Cu, are from rougher runs with fewer k-points, on the structure relaxed from parallel spins. With the full k-points, and relaxed only where that promised a gain, this state lies 171 meV per Cu below parallel spins. Relaxing this order promised next to no gain, so its structure is the one to which the parallel start relaxed. The list leaves out further states, from 0.0 up. In the list, the states at −12.8 and 0 are metals.", "The electrons with a U may settle in several states, and this is the lowest that a search found in this cell."]}}